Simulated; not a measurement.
{"title": "On amorphous GaF₃, one Ga atom takes 3 Me₂amd in exchange for the surface's halide", "sort": "ligand exchange", "process": "A model of a step in thermal atomic layer etching. Materials and reagents are varied systematically, so this pair needn't be a known or workable etch.", "surface": "amorphous GaF₃. The reacting atom is one of the top Ga atoms, chosen for its low coordination. It starts with 5 F as neighbours, of which 1 F is terminal.", "notation": "Each energy is that of its equation's right side less the left, so it's negative where energy is released. What isn't in square brackets is a gas. Me₂amd is N,N'-dimethylacetamidinate.", "series": [{"series": "On fluorides and fluorinated surfaces, a metal atom takes 3 Me₂amd in exchange for the surface's halide", "what_changes": "the surface", "here": "amorphous GaF₃"}, {"series": "On surfaces of GaF₃, a metal atom takes 3 Me₂amd in exchange for the surface's halide", "what_changes": "the face or the site", "here": "amorphous GaF₃"}, {"series": "On amorphous GaF₃, one Ga atom takes 3 of an anionic ligand in exchange for the surface's halide", "what_changes": "the ligand", "here": "Me₂amd"}, {"series": "On amorphous GaF₃, one Ga atom takes one Me₂amd after another", "what_changes": "their number", "here": 3}, {"series": "On fluorides and fluorinated surfaces, a metal atom takes as many Me₂amd as its valence", "what_changes": "the surface", "here": "amorphous GaF₃"}], "method": {"slab": "The slab is the lowest of 16 melts that were quenched within about 25 ps by the learned potential PET-MAD with D3(BJ). Both its sides were relaxed in r²SCAN+rVV10 before its lowest atoms were held. For this record DFT relaxed all but the 37 held atoms of the slab's 96 (Ga₂₄F₇₂), in a periodic cell of 11.80 by 11.80 Å at 90° (1.39 nm²) that is 30 Å high.", "dft": "Plane-wave PAW DFT in our DFT code, with a cutoff of 570 eV (around which the plane waves fade out), the Γ point alone, Gaussian smearing of 0.02 eV and a dipole correction. Each gas is one molecule in a box, at the same cutoff. Structures were converged on r²SCAN+rVV10's own forces, to 0.03 eV/Å unless a doubt says otherwise, by our optimiser, in which a learned potential only chooses the next point. Each energy is then a single point with a search for lower electronic states, magnetic ones included. The values in HSE06-D3(BJ), rev-vdW-DF2, RPBE and ωB97M-V are such single points on r²SCAN+rVV10's structures, and not those methods' own minima or saddles. RPBE has no dispersion term, so can put a state that dispersion binds, as it does a large adsorbed molecule, far too high.", "search": "Each changed surface was searched with the potential PET-MAD-S 1.6, learned from r²SCAN without spin, with D3(BJ) added, in 528 to 816 relaxations from random starts, short hot dynamics, ligands placed anew and hops of anions. Only forms in which every ligand is whole and bonded to the reacting atom, and no other metal atom has moved by over 1.6 Å, were counted. Those counts include a deeper search, from new starts and with more moves of anions, for the surface with 2 Me₂amd on its Ga atom and 2 F fewer, the surface with 3 Me₂amd on its Ga atom and 3 F fewer and the surface without its Ga atom and 3 F. The vacancy was also searched without the limit on moves. Molecules' shapes and spins were searched with the learned potential OrbMol-v2. DFT relaxed the lowest one or few of each, and its own lowest is given. A lower form may exist."}, "known_errors": ["This sort missed our check against the temperatures at which chlorosilanes and TiCl₄ begin to etch fluoride powders, which tests only an order. Over 17 cases, the energy of an atom's whole removal from one flat face in r²SCAN+rVV10 put 28 of 38 like pairs (74%) in the measured order, where the mark was 75% and chance gives 50%. Those cases rest on seven slabs, and no other ligand or sort of surface was tested.", "A search with twice the effort and another seed led DFT to a form of one of the changed surfaces over 0.1 eV lower in 11 of 46 repeated cases (by up to 1.33 eV). Those repeats were made without any deeper search. On halides, slabs with 1.5 to 2.1 times the atoms changed 12 cases' energies by 0.076 eV on average (2.1% of their mean size), and by at most 0.22. VASP, on the same structures and where it found the same total moments, changed 26 cases' energies by 0.035 eV on average (1.3% of their mean size), and by at most 0.18. A finer k-mesh changed 24 cases' energies by 0.007 eV on average (0.2% of their mean size), and by at most 0.08.", "With two or more ligands on the atom, one search alone can miss a far lower form. ", "Molecules and crystals passed our check of the changes between like cases, against measured or tabulated enthalpies, which include the vibrations that these energies lack. r²SCAN+rVV10's mean errors, with their shares of the enthalpies' mean size, were 0.17 eV (5%) for 19 sublimations of halides, 0.10 eV (9%) for 13 gaseous dimers and adducts, 0.31 eV (33%) for 9 gas reactions that each exchange two to four F for Cl (half of it from InF₃ alone) and 0.33 eV (35%) for 4 reactions that form gaseous acetylacetonates. In the first two groups its values mostly lie above the enthalpies. On r²SCAN+rVV10's structures the four shares were 4, 8, 50 and 52% in HSE06-D3(BJ); 11, 10, 39 and 46% in rev-vdW-DF2; 43, 42, 41 and 53% in RPBE; 4, 5, 35 and 24% in ωB97M-V.", "Energies are electronic ones, extrapolated to no smearing, with no zero-point, thermal or entropy terms and no spin–orbit coupling. They hold for this slab and coverage, and the slab's size wasn't varied for this case.", "These are differences between minima. No barrier was calculated, nor any decomposition of the ligands, and each gas is the one written molecule, though some would condense or form larger ones."], "doubts": ["An amorphous surface has many unlike sites, and this is one site of one small model.", "Some of these results are doubtful; see the notes after them."], "values": [{"quantity": "energy to take up the last ligand from its acid", "definition": "[the surface with 2 Me₂amd on its Ga atom and 2 F fewer] + H(Me₂amd) → [the surface with 3 Me₂amd on its Ga atom and 3 F fewer] + HF", "eV": {"r²SCAN+rVV10": 0.28, "HSE06-D3(BJ)": 0.26, "rev-vdW-DF2": 0.04, "RPBE": 0.55, "ωB97M-V": 0.16}, "agreement": "The 4 methods with dispersion agree on the sign, and span 0.24 eV, or 86% of r²SCAN+rVV10's value. RPBE, without dispersion, has the same sign as r²SCAN+rVV10."}, {"quantity": "energy for the atom to leave with its ligands", "definition": "[the surface with 3 Me₂amd on its Ga atom and 3 F fewer] → [the surface without its Ga atom and 3 F] + Ga(Me₂amd)₃", "eV": {"r²SCAN+rVV10": 4.01, "HSE06-D3(BJ)": 3.63, "rev-vdW-DF2": 3.61, "RPBE": 1.02, "ωB97M-V": 4.15}, "agreement": "The 4 methods with dispersion agree on the sign, and span 0.54 eV, or 13% of r²SCAN+rVV10's value. RPBE, without dispersion, has the same sign as r²SCAN+rVV10."}, {"quantity": "energy for the atom to leave as its plain halide", "definition": "[the starting surface] → [the surface without its Ga atom and 3 F] + GaF₃", "eV": {"r²SCAN+rVV10": 3.1, "HSE06-D3(BJ)": 2.78, "rev-vdW-DF2": 2.46, "RPBE": 1.69, "ωB97M-V": 2.98}, "agreement": "The 4 methods with dispersion agree on the sign, and span 0.64 eV, or 21% of r²SCAN+rVV10's value. RPBE, without dispersion, has the same sign as r²SCAN+rVV10."}, {"quantity": "energy of the whole removal from this site", "definition": "[the starting surface] + 3 H(Me₂amd) → [the surface without its Ga atom and 3 F] + Ga(Me₂amd)₃ + 3 HF", "eV": {"r²SCAN+rVV10": 3.17, "HSE06-D3(BJ)": 2.74, "rev-vdW-DF2": 2.56, "RPBE": 2.51, "ωB97M-V": 3.09}, "agreement": "The 4 methods with dispersion agree on the sign, and span 0.61 eV, or 19% of r²SCAN+rVV10's value. RPBE, without dispersion, has the same sign as r²SCAN+rVV10."}, {"quantity": "energy of the vacancy's healing", "definition": "[the surface without its Ga atom and 3 F] → [the surface without its Ga atom and 3 F, with its other metal atoms free to change sites]", "eV": {"HSE06-D3(BJ)": 0.04, "rev-vdW-DF2": -0.03, "RPBE": 0.35}}], "notes": ["In the search for the surface with 3 Me₂amd on its Ga atom and 3 F fewer, the learned potential met a form 0.80 eV below its own lowest, in which a ligand was no longer bonded to the reacting atom, and which DFT didn't calculate. That form was passed over, so the state may be metastable.", "With 3 Me₂amd, the Ga atom has moved 3.9 Å from its site, and is already partly removed.", "The energies of leaving and removal are to the vacancy at the atom's own site. Adding the energy of healing gives them once its neighbours have moved."], "states": {"about": "All of these are r²SCAN+rVV10's, unless a key names another method. An atom's number is its place in the cell, and a bonded neighbour is any atom within about 1.3 times the sum of the covalent radii. A slab's gap and edges are those of the whole thin slab at its k-points, surface states and underside included, so they aren't the material's own. Where a molecule has no bound empty level, its LUMO is a state of its box. The dipole is the whole cell's, and is positive where its positive end is on top. Numbers differ from state to state. Positions are those of the reacting atom, its ligands and their bonded neighbours, or of the atoms around a vacancy, with the vacuum along +z.", "each": [{"state": "the starting surface", "formula": "Ga₂₄F₇₂", "bonded_neighbours_Å": {"Ga78": "F61 1.71, F7 1.83, F3 1.85, F26 1.97, F21 2.09"}, "bonds_that_tie_it_to_the_surface_Å": {"Ga78": [1.83, 1.85, 1.97, 2.09]}, "bader_charges_e": {"Ga78": 2.18}, "gap_eV": {"r²SCAN+rVV10": 4.3, "HSE06-D3(BJ)": 5.83}, "band_edges_from_the_vacuum_eV": {"r²SCAN+rVV10": {"highest_filled": -9.67, "lowest_empty": -5.37}, "HSE06-D3(BJ)": {"highest_filled": -10.86, "lowest_empty": -5.03}}, "dipole_e_Å": -0.21, "positions_Å": "F3 10.85 13.20 14.42; F7 8.50 12.63 12.60; F21 9.53 10.95 14.22; F26 8.63 14.87 13.99; F61 8.07 12.76 15.72; Ga78 9.02 12.97 14.32"}, {"state": "the surface with 2 Me₂amd on its Ga atom and 2 F fewer", "formula": "Ga₂₄C₈H₁₈N₄F₇₀", "other_starts_relaxed_by_dft_lie_higher_by_eV": [0.15, 0.34, 0.36], "bonded_neighbours_Å": {"Ga76": "N95 1.93, N114 1.95, N110 2.01, F6 1.94, F25 2.02, C112 2.41"}, "bonds_that_tie_it_to_the_surface_Å": {"Ga76": [1.94, 2.02]}, "ligands'_bonds_to_metal_atoms_Å": ["Me₂amd: N95–Ga76 1.93, N99–Ga87 1.90", "Me₂amd: N110–Ga76 2.01, N114–Ga76 1.95"], "rise_from_its_starting_place_Å": 0.6, "bader_charges_e": {"Ga76": 1.93, "N95": -1.31, "N99": -1.34, "N110": -1.34, "N114": -1.33, "sum over the ligands": -0.81}, "gap_eV": {"r²SCAN+rVV10": 1.73, "HSE06-D3(BJ)": 2.7}, "dipole_e_Å": 1.1}, {"state": "the surface with 3 Me₂amd on its Ga atom and 3 F fewer", "formula": "Ga₂₄C₁₂H₂₇N₆F₆₉", "other_starts_relaxed_by_dft_lie_higher_by_eV": [0.17, 0.42, 0.49, 0.55, 0.69, 1.49], "bonded_neighbours_Å": {"Ga75": "F50 1.92, N98 1.93, N113 1.96, N109 2.08, N124 2.15, C111 2.45"}, "bonds_that_tie_it_to_the_surface_Å": {"Ga75": [1.92]}, "ligands'_bonds_to_metal_atoms_Å": ["Me₂amd: N94–Ga80 1.93, N98–Ga75 1.93", "Me₂amd: N109–Ga75 2.08, N113–Ga75 1.96", "Me₂amd: N124–Ga75 2.15, N124–Ga86 2.04, N128–Ga90 1.98"], "rise_from_its_starting_place_Å": 1.91, "bader_charges_e": {"Ga75": 1.85, "N94": -1.3, "N98": -1.3, "N109": -1.33, "N113": -1.34, "N124": -1.22, "N128": -1.3, "sum over the ligands": -1.22}, "gap_eV": {"r²SCAN+rVV10": 2.65, "HSE06-D3(BJ)": 3.63}, "band_edges_from_the_vacuum_eV": {"r²SCAN+rVV10": {"highest_filled": -4.97, "lowest_empty": -2.32}, "HSE06-D3(BJ)": {"highest_filled": -5.56, "lowest_empty": -1.93}}, "dipole_e_Å": 2.06, "positions_Å": "F50 12.12 10.44 15.86; Ga75 12.41 12.31 16.23; Ga80 13.35 9.53 14.64; Ga86 12.17 12.58 12.96; Ga90 10.26 9.84 12.83; N94 14.79 10.03 15.82; C95 15.75 8.94 16.06; C96 15.18 11.29 16.02; C97 16.63 11.60 16.22; N98 14.33 12.32 16.03; C99 14.92 13.67 16.09; H100 15.20 8.01 16.10; H101 16.49 8.87 15.25; H102 16.25 9.07 17.02; H103 16.80 12.18 17.13; H104 16.97 12.20 15.38; H105 17.24 10.70 16.25; H106 15.68 13.81 15.32; H107 14.16 14.41 15.91; H108 15.37 13.87 17.07; N109 12.15 14.09 17.27; C110 12.30 15.54 17.28; C111 11.64 13.41 18.27; C112 11.15 14.02 19.54; N113 11.59 12.11 18.00; C114 11.05 11.08 18.85; H115 11.36 16.04 17.54; H116 12.58 15.89 16.29; H117 13.07 15.86 17.98; H118 11.10 13.28 20.34; H119 10.15 14.43 19.39; H120 11.79 14.85 19.85; H121 11.60 10.99 19.80; H122 9.99 11.26 19.09; H123 11.13 10.13 18.33; N124 11.03 12.76 14.64; C125 10.73 14.25 14.69; C126 9.83 12.04 14.89; C127 8.92 12.64 15.92; N128 9.47 10.94 14.29; C129 8.18 10.33 14.65; H130 9.96 14.48 13.96; H131 10.40 14.57 15.66; H132 11.63 14.80 14.44; H133 9.50 13.17 16.67; H134 8.32 11.88 16.41; H135 8.26 13.37 15.45; H136 7.97 9.51 13.98; H137 8.22 9.93 15.67; H138 7.37 11.05 14.56"}, {"state": "H(Me₂amd)", "formula": "C₄H₁₀N₂", "other_starts_relaxed_by_dft_lie_higher_by_eV": [0.05], "bonded_neighbours_Å": {"H1": "N2 1.00"}, "bader_charges_e": {"H1": 0.39, "N6": -1.24}}, {"state": "HF", "formula": "HF", "bonded_neighbours_Å": {"H1": "F2 0.92"}, "bader_charges_e": {"H1": 0.72, "F2": -0.72}}, {"state": "the surface without its Ga atom and 3 F", "formula": "Ga₂₃F₆₉", "other_starts_relaxed_by_dft_lie_higher_by_eV": [0.23, 0.3, 0.41, 0.44], "bonded_neighbours_Å": {"F7": "Ga89 1.86, Ga78 1.90", "Ga89": "F20 1.72, F7 1.86, F27 1.88, F69 1.89, F19 1.99", "F20": "Ga89 1.72", "Ga85": "F19 1.84, F14 1.89, F2 1.89, F27 1.91, F42 1.91, F36 1.92", "F58": "Ga88 1.86, Ga91 2.01", "Ga88": "F58 1.86, F56 1.89, F51 1.90, F52 1.90, F45 1.91, F43 1.96", "Ga92": "F10 1.86, F34 1.87, F14 1.88, F21 1.88, F68 1.89, F35 1.91", "Ga91": "F3 1.72, F35 1.82, F56 1.90, F9 1.92, F58 2.01"}, "gap_eV": {"r²SCAN+rVV10": 4.92, "HSE06-D3(BJ)": 6.46}, "dipole_e_Å": 0.08, "positions_Å": "F7 -3.28 12.75 12.70; F20 -2.81 10.22 14.37; F58 -3.28 16.38 13.69; Ga85 0.28 12.53 12.82; Ga88 -4.76 16.15 12.58; Ga89 -2.33 11.18 13.03; Ga91 -2.24 17.69 12.59; Ga92 -0.26 15.35 10.89"}, {"state": "Ga(Me₂amd)₃", "formula": "GaC₁₂H₂₇N₆", "other_starts_relaxed_by_dft_lie_higher_by_eV": [0.13], "bonded_neighbours_Å": {"Ga1": "N17 2.06, N6 2.06, N36 2.06, N32 2.06, N21 2.06, N2 2.06, C19 2.49, C34 2.49, C4 2.49"}, "bader_charges_e": {"Ga1": 1.86, "N2": -1.32, "N6": -1.32, "N17": -1.32, "N21": -1.32, "N32": -1.32, "N36": -1.32}, "homo_lumo_gap_eV": {"r²SCAN+rVV10": 4.08, "HSE06-D3(BJ)": 4.32}, "positions_Å": "Ga1 10.18 9.94 10.07; N2 9.35 9.02 8.43; C3 8.11 8.86 7.71; C4 10.43 8.28 8.24; C5 10.60 7.27 7.14; N6 11.35 8.53 9.15; C7 12.68 7.99 9.09; H8 7.38 9.55 8.12; H9 7.69 7.85 7.81; H10 8.20 9.08 6.64; H11 10.80 6.28 7.56; H12 11.47 7.54 6.53; H13 9.73 7.21 6.50; H14 12.70 6.89 9.10; H15 13.24 8.31 8.20; H16 13.24 8.33 9.96; N17 11.61 10.96 11.13; C18 12.26 11.06 12.41; C19 11.70 11.90 10.20; C20 12.62 13.07 10.30; N21 10.88 11.66 9.19; C22 10.87 12.40 7.96; H23 12.05 10.15 12.98; H24 11.92 11.91 13.00; H25 13.36 11.14 12.32; H26 12.54 13.73 9.44; H27 13.66 12.73 10.38; H28 12.40 13.64 11.21; H29 10.56 13.44 8.09; H30 11.84 12.39 7.44; H31 10.15 11.93 7.28; N32 9.38 8.78 11.58; C33 9.48 7.49 12.20; C34 8.39 9.64 11.78; C35 7.31 9.48 12.80; N36 8.46 10.67 10.95; C37 7.62 11.82 11.05; H38 10.35 6.98 11.79; H39 8.61 6.85 12.01; H40 9.61 7.55 13.29; H41 7.33 10.33 13.49; H42 6.32 9.50 12.32; H43 7.41 8.56 13.37; H44 7.74 12.36 12.01; H45 6.55 11.58 10.95; H46 7.87 12.52 10.25"}, {"state": "GaF₃", "formula": "GaF₃", "bonded_neighbours_Å": {"Ga1": "F4 1.72, F2 1.72, F3 1.72"}, "bader_charges_e": {"Ga1": 2.07, "F4": -0.69}}, {"state": "the surface without its Ga atom and 3 F, with its other metal atoms free to change sites", "formula": "Ga₂₃F₆₉", "other_starts_relaxed_by_dft_lie_higher_by_eV": [0.0, 0.36, 0.37, 0.51], "bonded_neighbours_Å": {"F3": "Ga85 1.89, Ga89 1.92", "F7": "Ga89 1.87, Ga78 1.89", "Ga89": "F20 1.72, F7 1.87, F36 1.90, F3 1.92, F69 1.92", "F20": "Ga89 1.72", "F58": "Ga88 1.88, Ga91 1.97", "Ga88": "F58 1.88, F51 1.88, F56 1.90, F45 1.91, F52 1.92, F43 1.93", "Ga79": "F36 1.85, F32 1.90, F48 1.90, F33 1.91, F19 1.94, F27 2.00", "Ga92": "F34 1.86, F10 1.87, F21 1.87, F14 1.88, F68 1.88, F35 1.92"}, "gap_eV": {"r²SCAN+rVV10": 4.79, "HSE06-D3(BJ)": 6.33}, "dipole_e_Å": 0.28}]}, "notes_on_the_results": {"doubts": ["In the surface with 3 Me₂amd on its Ga atom and 3 F fewer the ligands come within 2.6 Å of their periodic images, so its energy is that of a crowded layer."]}, "run_times": ["r²SCAN+rVV10 relaxation in our DFT code, with the learned potential PET-MAD choosing the steps, 22 runs (92 to 138 atoms): 38 to 252 s each on 16 vCPUs (AMD EPYC, Intel Xeon).", "r²SCAN+rVV10 single point in our DFT code, with a search for lower electronic states, 22 runs (92 to 138 atoms): 47 to 262 s each on 16 vCPUs (AMD EPYC, AMD EPYC 9755, Intel Xeon).", "search for low forms with the learned potential PET-MAD and D3(BJ), 10 runs (92 to 138 atoms): 1,043 to 9,930 s each on 16 vCPUs (AMD EPYC, Intel Xeon).", "rev-vdW-DF2 single point in our DFT code, with a search for lower electronic states, 5 runs (92 to 138 atoms): 33 to 110 s each on 16 vCPUs (AMD EPYC, AMD EPYC 9755, Intel Xeon, Intel Xeon 6975P-C).", "RPBE single point in our DFT code, with a search for lower electronic states, 5 runs (92 to 138 atoms): 45 to 121 s each on 16 vCPUs (Intel Xeon, Intel Xeon 6975P-C, Intel Xeon Platinum 8259CL).", "HSE06-D3(BJ) single point in our DFT code, with a search for lower electronic states, 5 runs (92 to 138 atoms): 14 to 28 s each on one H100.", "ωB97M-V single point in our DFT code, with a search for lower electronic states, 5 runs (92 to 138 atoms): 26 to 45 s each on one H100.", "search for a molecule's low forms with the learned potential OrbMol-v2, 4 runs (2 to 46 atoms): 16 to 519 s each on 8 vCPUs (AMD EPYC).", "r²SCAN+rVV10 relaxation of a molecule in our DFT code, with the learned potential OrbMol-v2 choosing the steps, 6 runs (2 to 46 atoms): 12 to 159 s each on 16 vCPUs (AMD EPYC, Intel Xeon).", "r²SCAN+rVV10 single point of a molecule in our DFT code, with a search for lower electronic states, 4 runs (2 to 16 atoms): 29 to 47 s each on 8 vCPUs (AMD EPYC).", "rev-vdW-DF2 single point of a molecule in our DFT code, with a search for lower electronic states, 3 runs (2 to 16 atoms): 18 to 47 s each on 8 vCPUs (AMD EPYC).", "RPBE single point of a molecule in our DFT code, with a search for lower electronic states, 3 runs (2 to 16 atoms): 9 to 29 s each on 8 vCPUs (AMD EPYC).", "HSE06-D3(BJ) single point of a molecule in our DFT code, with a search for lower electronic states, 2 runs (16 to 46 atoms): 27 to 387 s each on 16 vCPUs (AMD EPYC, Intel Xeon).", "ωB97M-V single point of a molecule in our DFT code, with a search for lower electronic states (16 atoms): 129 s on 16 vCPUs (AMD EPYC).", "HSE06-D3(BJ) single point of a molecule in our DFT code, with a search for lower electronic states, 2 runs (2 to 4 atoms): 19 to 23 s each on 8 vCPUs (AMD EPYC).", "ωB97M-V single point of a molecule in our DFT code, with a search for lower electronic states, 2 runs (2 to 4 atoms): 61 to 66 s each on 8 vCPUs (AMD EPYC).", "r²SCAN+rVV10 single point of a molecule in our DFT code, with a search for lower electronic states, 2 runs (46 atoms): 120 to 147 s each on 16 vCPUs (AMD EPYC, Intel Xeon).", "rev-vdW-DF2 single point of a molecule in our DFT code, with a search for lower electronic states (46 atoms): 56 s on 16 vCPUs (AMD EPYC).", "RPBE single point of a molecule in our DFT code, with a search for lower electronic states (46 atoms): 41 s on 16 vCPUs (Intel Xeon).", "a run of our DFT code that needed more memory (46 atoms): 143 s on 16 vCPUs (AMD EPYC).", "ωB97M-V single point of a molecule in our DFT code, with a search for lower electronic states (46 atoms): 381 s on 32 vCPUs (Intel Xeon)."]}